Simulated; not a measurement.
{"formula": "La3MgIn", "space_group": "C2/m", "property": "orbital make-up of the electronic states", "method": {"name": "r²SCAN, with Löwdin's projections of the states", "program": "our DFT code", "known_error": "In our tests on 61 crystals, our DFT code and VASP agreed within 0.05 eV on a centre and 1 point on a share nine times in ten, but another choice of orbitals often changes a share by 10 to 60% of itself, and typically moves a centre by 0.1 eV, or by 0.3 for an early metal's d and 0.7 for a metal's p."}, "notes": ["Our DFT code projects the states on free atoms' orbitals, made orthogonal by Löwdin's method, and our own script averages over energy, so counts and shares are approximate.", "A shell's centre is the mean energy of the middle 80% of its filled states, over all its element's atoms, and its marks are the means around their 10% and 90% points. Its count includes its share of the bonds, so a formally empty shell has one too.", "Energies are from the Fermi level, and states are counted down to −12 eV, or −17 for La 5d, In 5s and In 5p. A shell may have gaps between its marks, so its centre is a mean and needn't be a level. Weight in a distant band can pull a mark far out, and the centre too.", "Densities of states are of both spins, and are converged to about 5%, except beside narrow peaks and in dips. Those at the Fermi level are averaged over about 0.1 eV, so beside a steep edge they take in its tail.", "The rest of the states lies in shells that aren't named, such as most elements' outer s, or in no orbital, as between the atoms. Most metals' empty p shells aren't projected on, so their neighbours' counts and shares take in part of that weight.", "The d shell of La is wide enough to take in part of the neighbours' states, so its weight in the filled states and at the Fermi level can be too high.", "The f shell of La is empty in the free atom, so its count is mixed in from other states, and its weight in the filled states and at the Fermi level depends much on the projection.", "These states are calculated without spin–orbit coupling, which would split In 5p.", "The remaining notes are on the crystal's structure and ground state.", "r²SCAN can give a metal moments that are too large, or that the real one lacks, and can choose the wrong order."], "caution": "The crystal's structure or ground state is in some doubt; see the notes after the results.", "values": {"filled_shells": {"La 5d": {"electrons_per_atom": 2.4, "centre_eV": -1.1, "lower_mark_eV": -3.1, "upper_mark_eV": -0.2}, "La 4f": {"electrons_per_atom": 0.1, "centre_eV": -0.71, "lower_mark_eV": -2.0, "upper_mark_eV": -0.1}, "In 5s": {"electrons_per_atom": 1.2, "centre_eV": -5.47, "lower_mark_eV": -6.8, "upper_mark_eV": -2.9}, "In 5p": {"electrons_per_atom": 2.2, "centre_eV": -1.7, "lower_mark_eV": -4.4, "upper_mark_eV": -0.4}}, "states_at_the_fermi_level_per_eV_per_atom": 0.75, "mean_states_per_eV_per_atom_in_ranges_from_the_fermi_level": {"−1.5 to 0 eV": 1.05, "−0.3 to 0 eV": 0.87, "0 to 0.3 eV": 0.85, "0 to 1.5 eV": 1.23}, "shares_at_the_fermi_level_percent": {"La 5d": 68, "In 5p": 11, "La 4f": 7, "In 5s": 1, "the rest": 13}, "states_at_the_fermi_level_per_eV_per_atom_of_its_element": {"La 5d": 0.85, "La 4f": 0.093, "In 5s": 0.027, "In 5p": 0.4}}, "structure": {"cell": {"a": 17.024, "b": 3.815, "c": 10.666, "beta": 109.85}, "sites": [["La", "4i", 0.0719, 0, 0.4185], ["La", "4i", 0.1475, 0, 0.0122], ["La", "4i", 0.2609, 0, 0.6626], ["Mg", "4i", 0.3915, 0, 0.2786], ["In", "4i", 0.4711, 0, 0.8537]], "relaxed_in": "r²SCAN", "starting_structure": "a calculated one from the Alexandria database"}, "ground_state": {"method": "r²SCAN", "program": "our DFT code", "energy_above_hull_meV_per_atom": 76, "magnetic_order": "antiferromagnetic"}, "notes_on_the_results": {"notes": ["Within 1.5 eV of the Fermi level the density of states, per eV and atom and averaged over about 0.1 eV, is highest (2.33) at the upper end of that range. Within 1.5 eV of the Fermi level it is lowest (0.75) at the Fermi level.", "The remaining notes are on the crystal's structure and ground state.", "In its magnetic order, a distortion strains the crystal by up to 0.3% and shifts atoms by up to 0.01 Å, which is averaged out in the structure that is given."]}, "run_times": {"this_property": ["Our DFT code, r²SCAN single point with density of states (20 atoms, 100 k-points, 504-point k-mesh for the density of states, spin-polarised): 15 min on 16 vCPUs (Intel Xeon).", "Our DFT code, r²SCAN single point with density of states (20 atoms, 100 k-points, 504-point k-mesh for the density of states, spin-polarised): 19 min on 32 vCPUs (Intel Xeon).", "Together these used 14 vCPU-hours."]}}